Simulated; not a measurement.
{"formula": "LaRhIn", "space_group": "P-62m", "property": "surface energy and work function", "of": {"face": "(1 0 -1 0)", "termination": "La, with Rh at 0.54 Å beneath it as cut"}, "method": {"name": "r²SCAN on a slab", "program": "dft", "known_error": "In our r²SCAN tests, work functions were 0.2 eV too low on average and up to 0.7 (37 faces of 16 crystals), and five elements' mean surface energies within 21% of measurement; compounds' are untested."}, "notes": ["The surface stress is rough: in our test on one face of a metal, it went from 0.8 to 1.9 N/m with the mesh and the thickness.", "The cut breaks 12.7 La–In (3.33 Å), 12.7 La–La (3.99 Å), 12.7 La–Rh (3.09 Å) and 6.3 Rh–In (2.95 Å) bonds per nm², for the two new faces together.", "The slab is bare and stoichiometric. A learned potential (PET-OMat) chose its cut and starting positions, from which r²SCAN relaxed it. A reconstruction may have been missed, and no other thickness was tried.", "The remaining notes are on the crystal's structure and ground state.", "A real form can lie above another if it is made at high pressure or temperature. DFT can also misrank two forms, as r²SCAN puts rutile above anatase, and hcp Co above bcc."], "caution": "The crystal's structure or ground state is in some doubt; see the notes after the results.", "values": {"surface_energy_J_per_m2": 1.06, "work_function_eV": 2.77, "tensile_surface_stress_averaged_over_directions_N_per_m": 1.0, "outer_atoms_move_out_from_slab_middle_A": {"La": -0.2}}, "structure": {"cell": {"a": 7.655, "c": 4.123}, "sites": [["La", "3f", 0.4144, 0, 0], ["Rh", "1a", 0, 0, 0], ["Rh", "2d", "1/3", "2/3", 0.5], ["In", "3g", 0.7556, 0, 0.5]], "relaxed_in": "r²SCAN", "starting_structure": "a calculated one from the Materials Project", "slab": {"atoms": 18, "thickness_A": 13.3, "surface_cell": {"a": 4.12, "b": 7.66, "gamma": 90.0}}}, "ground_state": {"method": "r²SCAN", "program": "dft", "energy_above_hull_meV_per_atom": 14, "magnetic_order": "none"}, "notes_on_the_results": {"notes": ["The remaining notes are on the crystal's structure and ground state.", "The crystal lies 14 meV per atom above another structure of this formula, one built by analogy with a form of LuRhIn, in space group Pnma."]}, "run_times": {"this_property": ["The learned potential PET-OMat, first guess at the structure, which DFT may not use (9 atoms): 8 s on 4 vCPUs (Intel Xeon).", "The learned potential PET-OMat, screening and relaxations of candidate slabs, 3 runs (at most 112 atoms): from 23 s (1 face) to 5.2 min (10 faces) on 16 vCPUs (AMD EPYC), summing to 6.7 min.", "r²SCAN relaxation in a fixed cell, 4 runs (cell with vacuum): from 30 s (27 atoms, 25 k-points, 5 steps) to 10 min (72 atoms, 15 k-points, 6 steps) on 16 vCPUs (AMD EPYC), summing to 12 min.", "r²SCAN single point, 5 runs: from 32 s (18 atoms, 112 k-points, cell with vacuum) to 6.8 min (72 atoms, 28 k-points, cell with vacuum) on 16 vCPUs (AMD EPYC), summing to 12 min.", "r²SCAN single point, 3 runs (9 atoms): from 44 s (1,024 k-points) to 2.1 min (1,120 k-points) on 4 vCPUs (AMD EPYC), summing to 4.8 min.", "Together these used 8.5 vCPU-hours.", "These runs were for 4 cuts of its faces together."]}}